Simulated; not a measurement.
{"formula": "Cs3PuNb2O8", "space_group": "P-3m1", "property": "orbital make-up of the electronic states", "method": {"name": "r²SCAN+U (U = 1 eV on Pu), with Löwdin's projections of the states", "program": "dft", "known_error": "We haven't tested it with a U on an f shell, and without a U another choice of orbitals often changes a share by 10 to 60% of itself, and typically moves a centre by 0.1 eV, or by 0.3 for an early metal's d and 0.7 for a metal's p."}, "notes": ["The DFT code projects the states on free atoms' orbitals, made orthogonal by Löwdin's method, and our own script averages over energy, so counts and shares are approximate.", "A shell's centre is the mean energy of the middle 80% of its filled states, over all its element's atoms, and its marks are the means around their 10% and 90% points. Its count includes its share of the bonds, so a formally empty shell has one too.", "What a shell has below the lowest energy that is counted, as in the 2s bands of N, O and F, is left out, so its count can be short.", "Energies are from the valence-band top, and states are counted down to −12 eV, or −17 for Cs 5p. A shell may have gaps between its marks, so its centre is a mean and needn't be a level. Weight in a distant band can pull a mark far out, and the centre too.", "The U lowers the filled states of the shell that it acts on and raises the empty ones, so these figures depend on its size.", "In reality the 5f states of Pu are much changed by spin–orbit coupling and by correlation, which are left out, so their figures are only a rough guide.", "The shares of the highest filled and the lowest empty state are means over any states that are degenerate with them. Those within 0.3 eV can differ, since a flatter band nearby can outweigh that state.", "The rest of the states lies in shells that aren't named, such as most elements' outer s, or in no orbital, as between the atoms. Most metals' empty p shells aren't projected on, so their neighbours' counts and shares take in part of that weight.", "The empty d shell of Cs isn't projected on, so the other atoms' shares take in part of that weight.", "The d shell of Pu is wide enough to take in part of the neighbours' states, so its weight in the filled states can be too high.", "These states are calculated without spin–orbit coupling, which would split Cs 5p.", "The remaining notes are on the crystal's structure and ground state.", "With spin–orbit coupling a gap in r²SCAN+U is usually too narrow, so it needn't be nearer the real one than the gap without.", "r²SCAN+U can choose the wrong magnetic order, or give one to a crystal that really has none."], "caution": "The crystal's structure or ground state is in some doubt; see the notes after the results.", "structure": {"cell": {"a": 6.403, "c": 8.368}, "sites": [["Cs", "1a", 0, 0, 0], ["Cs", "2d", "1/3", "2/3", 0.2929], ["Pu", "1b", 0, 0, 0.5], ["Nb", "2d", "1/3", "2/3", 0.7395], ["O", "2d", "1/3", "2/3", 0.9535], ["O", "6i", 0.1737, 0.8263, 0.6654]], "relaxed_in": "r²SCAN+U (U = 1 eV on Pu)", "starting_structure": "a calculated one from the Alexandria database"}, "values": {"filled_shells": {"Cs 5p": {"electrons_per_atom": 5.9, "centre_eV": -8.88, "lower_mark_eV": -9.1, "upper_mark_eV": -8.2}, "Pu 6d": {"electrons_per_atom": 1.2, "centre_eV": -4.77, "lower_mark_eV": -7.7, "upper_mark_eV": -3.3}, "Pu 5f": {"electrons_per_atom": 5.2, "centre_eV": -0.45, "lower_mark_eV": -2.7, "upper_mark_eV": 0.0}, "Nb 4d": {"electrons_per_atom": 2.8, "centre_eV": -4.94, "lower_mark_eV": -5.8, "upper_mark_eV": -4.3}, "O 2p": {"electrons_per_atom": 4.9, "centre_eV": -3.84, "lower_mark_eV": -5.3, "upper_mark_eV": -2.8}}, "shares_within_0.3_eV_of_the_valence_band_top_percent": {"Pu 5f": 94, "O 2p": 4, "Nb 4d": 1, "the rest": 1}, "shares_within_0.3_eV_of_the_conduction_band_bottom_percent": {"Pu 5f": 84, "Nb 4d": 7, "O 2p": 4, "the rest": 5}, "shares_of_the_highest_filled_state_percent": {"Pu 5f": 99, "the rest": 1}, "shares_of_the_lowest_empty_state_percent": {"Pu 5f": 79, "Nb 4d": 10, "O 2p": 3, "the rest": 8}}, "ground_state": {"method": "r²SCAN+U", "program": "dft", "energy_above_hull_meV_per_atom": 3, "magnetic_order": "antiferromagnetic", "kind_of_order_is_decided_in_this_method": false}, "notes_on_the_results": {"notes": ["The highest energy at which Cs 5p holds most of the states is −8.60 eV, and the next band begins 2.90 eV above that.", "The remaining notes are on the crystal's structure and ground state.", "The ground state's moments on plutonium are the spins alone, without the orbital moments that spin–orbit coupling brings. The real moments on plutonium, and their order, may be quite different, or they may vanish.", "The magnetic order is undecided, since the lowest states are too close to rank with confidence.", "The gap depends on the order: in r²SCAN+U and on the same k-points, another state, with a net moment of 5.0 μB per formula unit, has a gap that is 0.14 eV narrower.", "An order of the f orbitals strains the crystal by up to 0.4% and shifts atoms by up to 0.04 Å, which is averaged out in the structure that is given.", "The electrons with a U may settle in several states, and this is the lowest that a search found in this cell."]}, "run_times": {"this_property": ["r²SCAN+U single point with density of states (28 atoms, 36 k-points, 315-point k-mesh for the density of states, spin-polarised): 4.0 min on 16 vCPUs (Intel Xeon)."]}}